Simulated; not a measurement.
{"formula": "NiPdCuSn", "space_group": "I-4m2", "property": "Bader charges", "method": {"name": "r²SCAN, with Bader's analysis of the density", "program": "our DFT code", "known_error": "In our tests on over 100 crystals, our DFT code's and VASP's mean charges of an element differed by 0.01 e in the median, and by about 0.3 e at most, in perchlorates, where our DFT code's match a calculation with all the electrons."}, "notes": ["A Bader charge is not an oxidation state: in a salt it's usually smaller, and in an alloy it also counts how the atoms share the space.", "Our own script averages the atoms' charges, and gives any maximum of the density on a bond between two like atoms of a non-metal or metalloid to those atoms.", "Electrons between the atoms, as in an electride, count as an atom's unless the density has a maximum there.", "The values leave out spin–orbit coupling."], "values": {"mean_charges_e": {"Ni": -0.09, "Pd": -0.55, "Cu": 0.07, "Sn": 0.57}, "mean_basin_volumes_Å3": {"Ni": 12.4, "Pd": 16.5, "Cu": 11.9, "Sn": 15.9}}, "structure": {"cell": {"a": 3.92, "c": 7.385}, "sites": [["Ni", "2a", 0, 0, 0], ["Pd", "2b", 0, 0, 0.5], ["Cu", "2c", 0, 0.5, 0.25], ["Sn", "2d", 0, 0.5, 0.75]], "relaxed_in": "r²SCAN", "starting_structure": "a calculated one from the Alexandria database"}, "ground_state": {"method": "r²SCAN", "program": "our DFT code", "energy_above_hull_meV_per_atom": 53, "magnetic_order": "none"}, "run_times": {"this_property": ["Our DFT code, r²SCAN single point with Bader charges (4 atoms, 3,888 k-points): 36 s on 4 vCPUs (AMD EPYC)."]}}